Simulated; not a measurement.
{"film": "amorphous La₂Si₂O₇", "guest": "Sr", "method": "Plane-wave PAW DFT in our DFT code, at Γ, in fixed periodic cells with one added atom of the guest. Many starts were proposed by a learned potential, and r²SCAN found every structure here, with a cutoff of 330 eV, coarse grids and a held total spin. Energies are single points at those structures, with a free spin and the program's search for lower electronic states, in r²SCAN, r²SCAN+rVV10 and PBEsol at 570 eV, and in HSE06 and DD-PBE0 at 510 eV. (The cutoffs are smooth, and the program's warnings quote their upper ends, 10% higher.) Another method may prefer another site, spin or path than r²SCAN's. DD-PBE0 is PBE0 with 1/ε∞ of exact exchange, here 0.31. A full shell with a wide gap was tested for a magnetic state only in r²SCAN. There is no spin–orbit coupling, and no thermal or zero-point term. A cell's highest filled and lowest empty Kohn–Sham levels are given where they lie at the guest, shifted for its images, which can put them outside the gap.", "cells": "The film is modelled by 6 periodic cells, with no surface, which were chosen from 8 for a low energy, a wide gap and few dangling bonds. First the learned potential PET-MAD-S 1.6 quenched them from the melt at a median rate of about 70 K/ps, with springs to keep hot anions from pairing. r²SCAN, in an earlier build of our DFT code, then aged each by keeping whichever of over 100 local disturbances lowered it, and r²SCAN+rVV10 relaxed it to zero stress. This record uses 2 of them.", "check_against_measurements": "We found no measured energy of solution or charge level to check these against. Ten ions' bonds in silica, two silicate glasses and As₂Se₃ were a mean of 3.7% from those in X-ray absorption, and mostly too long, which missed our mark of 3%. The measured ions have compensating charges nearby, which these lack, and six are in a glass of another composition.", "known_errors": "Cells scatter by a median 0.14 eV, and in 10 trials another seed's first search moved the stablest energy by a mean of 0.15 eV (each about 6% of a typical one), and at worst by 0.65 eV. In cells four times as large, 9 energies at charge +1 moved by a mean of 0.02 eV (about 1%), 16 at +2 by 0.10 eV (2%), and 10 at higher charges by 0.25 eV (5%), and at worst by 0.53 eV. About a tenth of charged sites have a potential that is centred away from the guest, and can be further off. VASP's r²SCAN, at the same structures, differed from 21 energies of solution by a mean of 0.04 eV (1.5%). A search twice as hard found a site over 0.1 eV lower for 16 of 81 charges, and ended that much higher for 3. Real films have rarer and deeper sites, and other defects, than a few small cells do, and their density may differ.", "film_alone": {"atoms_in_a_cell": {"La": 20, "O": 70, "Si": 20}, "density_g_per_cm3": 4.71, "r²SCAN_permittivity_at_Γ_as_a_median_of_three_cells": {"static": 13.55, "optical": 3.24}, "gap_at_Γ_eV": {"r²SCAN": 4.78, "r²SCAN+rVV10": 4.72, "PBEsol": 4.19, "HSE06": 6.01, "DD-PBE0": 7.32}}, "definitions": "An energy of solution is that of moving one atom from its own crystal (fcc Sr, relaxed in each semilocal method on a dense mesh), or from the vacuum, to the lowest site found in a cell. Any electrons go to or from the middle of that method's gap. A real contact sets another Fermi level, and each eV higher adds the charge × 1 eV, so a negative energy needn't mean that the metal dissolves. A charge is the whole cell's, and needn't be the guest's oxidation state. Its images are corrected by Kumagai and Oba's scheme. Charges from 0 to +2 were tried. A learned potential relaxed over 100 starts in a cell, in its voids and its bonds, and at each charge r²SCAN relaxed the lowest few and some others. In cell 1 r²SCAN also started from low sites found there for Ca and In. In cell 2 r²SCAN also started from low sites found there for In and Ca. The guest replaces no atom, so a slow reaction with the film could end lower. A charge has values only if r²SCAN leaves no loose electron, hole or spin in the film in at least half of the cells, though the film's own bonds may take up or give a pair of electrons. A level under 0 or over the gap lies in a band. Two of the film's atoms count as bonded up to 0.33 Å over their covalent radii's sum, unless both are Si, Ge, B or P and they share two or more N, O or C neighbours. A bond is listed as broken or made only if their distance also changes by over 0.5 Å, and a metal's contacts with metals, Si or Ge aren't listed.", "stablest_charge_at_mid-gap": {"r²SCAN": "+2", "r²SCAN+rVV10": "+2", "PBEsol": "+2", "HSE06": "+2", "DD-PBE0": "+2"}, "its_mean_energy_of_solution_eV": {"from_its_crystal": {"r²SCAN": -4.22, "r²SCAN+rVV10": -4.57, "PBEsol": -4.19}, "from_the_free_atom": {"r²SCAN": -6.05, "r²SCAN+rVV10": -6.54, "PBEsol": -6.0, "HSE06": -5.71, "DD-PBE0": -6.0}}, "mean_charge_levels_over_the_valence_edge_eV": {"r²SCAN": {"+2/0": 3.98}, "r²SCAN+rVV10": {"+2/0": 3.98}, "PBEsol": {"+2/0": 3.55}, "HSE06": {"+2/0": 4.69}, "DD-PBE0": {"+2/0": 5.46}}, "methods_agree_on": {"the_stablest_charge": true, "the_sign_from_its_crystal": true, "the_sign_from_the_free_atom": true}, "by_charge": {"0": {"mean_from_its_crystal_eV": {"r²SCAN": -1.04, "r²SCAN+rVV10": -1.33, "PBEsol": -1.28}, "mean_from_the_free_atom_eV": {"r²SCAN": -2.87, "r²SCAN+rVV10": -3.31, "PBEsol": -3.09, "HSE06": -2.34, "DD-PBE0": -2.39}, "r²SCAN_lowest_sites": {"cell 1": {"from_its_crystal_eV": -1.35, "film's_bonds_changed": {"broken": {"La–O": 16, "Si–O": 1}, "made": {"La–O": 14}}, "neighbours_Å": "O 2.39, O 2.44, O 2.46, O 2.50, O 2.68, O 2.77, O 2.78, O 3.21", "guest's_Bader_charge_e": 1.62, "cell's_moment_μB": 0, "atoms_within_3.6_Å_of_the_guest_xyz": "O 1.66 1.12 1.31; O -2.04 -0.02 1.34; O 0.60 -1.63 1.74; O -1.05 -2.17 -0.65; O -1.64 1.37 -1.62; O -0.58 2.68 0.39; O 0.20 -0.15 -2.77; Si -0.43 1.36 -2.78; O 0.85 2.19 -2.19; Si -1.83 2.73 -0.64; O 2.64 -1.33 -1.70; La 0.68 -2.48 -2.49; La -1.76 -2.12 2.32"}, "cell 2": {"from_its_crystal_eV": -0.73, "film's_bonds_changed": {"broken": {"La–O": 6, "Si–O": 1}, "made": {"La–O": 8, "Si–O": 1}}, "neighbours_Å": "O 2.41, O 2.45, O 2.49, O 2.56, O 2.59, O 3.02, La 3.31", "guest's_Bader_charge_e": 1.65, "cell's_moment_μB": 0, "atoms_within_3.6_Å_of_the_guest_xyz": "O -0.15 1.78 1.63; O 0.25 0.78 -2.31; O 2.03 1.43 0.15; O 0.94 -1.27 2.01; O -2.45 -0.53 0.65; Si 1.41 2.22 1.46; O 0.78 -2.87 -0.50; La -1.23 -2.91 0.99; O 2.40 -1.31 -1.97; O -0.98 2.99 -1.43; Si -0.45 2.17 -2.71; Si 1.30 -2.62 -2.03"}}}, "+2": {"mean_from_its_crystal_eV": {"r²SCAN": -4.22, "r²SCAN+rVV10": -4.57, "PBEsol": -4.19}, "mean_from_the_free_atom_eV": {"r²SCAN": -6.05, "r²SCAN+rVV10": -6.54, "PBEsol": -6.0, "HSE06": -5.71, "DD-PBE0": -6.0}, "r²SCAN_lowest_sites": {"cell 1": {"from_its_crystal_eV": -4.53, "charge_correction_in_that_eV": 0.52, "film's_bonds_changed": {"broken": {"La–O": 37}, "made": {"La–O": 41}}, "neighbours_Å": "O 2.44, O 2.52, O 2.52, O 2.53, O 2.56, O 2.89, O 3.07", "guest's_Bader_charge_e": 1.66, "cell's_moment_μB": 0, "atoms_within_3.6_Å_of_the_guest_xyz": "O 2.33 -0.44 -0.59; O -1.05 -1.41 1.80; O -1.68 1.18 -1.46; O -1.57 1.16 1.60; O -0.66 -1.88 -1.62; O 0.97 0.61 -2.65; Si -1.66 -0.13 2.57; O 0.16 3.00 -0.65; Si 2.42 0.08 -2.14; Si -1.21 2.73 -1.48; Si -0.51 -3.26 -0.82; O 0.85 -3.35 0.08"}, "cell 2": {"from_its_crystal_eV": -3.91, "charge_correction_in_that_eV": 0.49, "film's_bonds_changed": {"broken": {"La–O": 8, "Si–O": 1}, "made": {"La–O": 8, "Si–O": 1}}, "neighbours_Å": "O 2.49, O 2.55, O 2.57, O 2.57, O 2.62, O 2.77, O 2.96, O 3.01, O 3.01", "guest's_Bader_charge_e": 1.67, "cell's_moment_μB": 0, "atoms_within_3.6_Å_of_the_guest_xyz": "O 0.17 -0.64 -2.40; O -2.26 0.62 -0.99; O 2.17 -1.34 0.30; O 1.37 1.40 1.66; O -0.55 -0.87 2.41; O -1.19 2.10 1.38; O 2.63 0.85 -1.05; O -0.47 2.23 -1.96; O -2.55 -1.58 0.26; Si 0.36 2.69 1.73; Si 3.18 -0.65 -0.72; Si -2.05 2.11 -1.71; Si -3.30 -0.66 -0.83"}}}}, "charges_with_no_value": {"+1": "In r²SCAN much of the spin lies in the film, away from the guest, in most or all of the cells."}, "run_times": ["the guest's starting places, by geometry alone, 2 runs: 12 to 15 s each on 4 vCPUs (AMD EPYC 9755).", "relaxations with a learned potential, and not DFT, 12 runs (111 atoms): 7 to 46 s each on one shared H100.", "relaxations at each charge, in r²SCAN at the searches' cutoff, in our DFT code, 2 runs (111 atoms): 51 to 54 s each on one H100.", "relaxations at each charge, in r²SCAN at the searches' cutoff, in our DFT code, 6 runs (111 atoms): 110 to 284 s each on 4 vCPUs (AMD EPYC 9755).", "single points in r²SCAN, then r²SCAN+rVV10, then PBEsol, with the search for lower states, in our DFT code, 6 runs (110 to 111 atoms): 94 to 164 s each on 8 vCPUs (AMD EPYC, AMD EPYC 9755, Intel Xeon).", "single points in HSE06, then DD-PBE0, with the search for lower states, in our DFT code, 2 runs (110 atoms): 14 to 22 s each on one H200.", "relaxations of the film with the guest taken out, in r²SCAN at the searches' cutoff, in our DFT code, 3 runs (110 atoms): 324 to 510 s each on 4 vCPUs (AMD EPYC 9755).", "single points in r²SCAN, with the search for lower states, in our DFT code, 3 runs (110 atoms): 114 to 169 s each on 8 vCPUs (AMD EPYC 9755).", "single points in HSE06, then DD-PBE0, with the search for lower states, in our DFT code, 4 runs (111 atoms): 16 to 21 s each on one H100.", "the free atom in r²SCAN, in our DFT code (1 atoms): 42 s on 8 vCPUs (AMD EPYC).", "the free atom in r²SCAN+rVV10, in our DFT code (1 atoms): 44 s on 8 vCPUs (AMD EPYC).", "the free atom in PBEsol, in our DFT code (1 atoms): 8 s on 8 vCPUs (AMD EPYC).", "the free atom in HSE06, in our DFT code (1 atoms): 36 s on 8 vCPUs (AMD EPYC).", "the free atom in DD-PBE0, in our DFT code (1 atoms): 64 s on 8 vCPUs (AMD EPYC 9755).", "the guest's own crystal, relaxed in r²SCAN, in our DFT code (1 atoms): 41 s on 8 vCPUs (AMD EPYC).", "the guest's own crystal, relaxed in r²SCAN+rVV10, in our DFT code (1 atoms): 44 s on 8 vCPUs (AMD EPYC).", "the guest's own crystal, relaxed in PBEsol, in our DFT code (1 atoms): 12 s on 8 vCPUs (AMD EPYC)."]}